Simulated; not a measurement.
{"formula": "MnTiO3", "space_group": "R-3", "property": "the optical frequencies, with the atoms that move in each", "method": {"name": "lattice dynamics at Γ, starting from the crystal as relaxed in HSE06", "program": "our DFT code", "run_in": "HSE06", "as_run": ["Our DFT code calculated the vibrations at Γ by perturbation theory in HSE06, for the relaxed crystal, in its magnetic order. The force constants come from a coarser k-mesh than usual, on which soft polar vibrations come out too soft."], "in_general": "The harmonic frequencies at the zone centre of the primitive cell are calculated in the ground state's own method and magnetic order, for a metal or an insulator. They leave out the longitudinal shift, anharmonicity and the rest of the zone, so they can't show that a crystal is stable. Against 15 or more crystals' measurements, r²SCAN's and HSE06's highest frequency was typically 2 or 3% off, more if soft. Our DFT code gives the force constants, or VASP the forces on displaced atoms, from which our own scripts take them. The scripts impose the crystal's symmetry and the acoustic sum rule, and find the modes."}, "notes": ["Our DFT code calculated the vibrations at Γ by perturbation theory in HSE06, for the relaxed crystal, in its magnetic order. The force constants come from a coarser k-mesh than usual, on which soft polar vibrations come out too soft."], "values": {"lowest_optical_vibration_at_Γ_in_cm⁻¹": 159, "highest_vibration_at_Γ_without_the_longitudinal_shift_in_cm⁻¹": 700}, "structure": {"cell": {"a": 5.121, "c": 14.295}, "sites": [["Mn", "6c", 0, 0, 0.1408], ["Ti", "6c", 0, 0, 0.3525], ["O", "18f", 0.0137, 0.3779, 0.9231]], "relaxed_in": "HSE06", "starting_structure": "a measured one from the Crystallography Open Database"}, "notes_on_the_results": {"notes": ["Optical vibrations at Γ in cm⁻¹, each with the element that has the largest share of its kinetic energy: 159 (89% Mn), 192 (×2, 90% Mn), 203 (×2, 59% Mn), 214 (56% Mn), 238 (89% Ti), 263 (×2, 92% O), 283 (×2, 70% O), 332 (×2, 50% Ti), 359 (99% O), 376 (78% O), 409 (×2, 91% O), 473 (100% O), 474 (×2, 67% O), 492 (55% O), 509 (×2, 88% O), 598 (×2, 87% O), 699 (95% O), 700 (99% O). In a polar crystal these are the transverse frequencies.", "Each element's frequency in cm⁻¹, if one of its atoms moved in every primitive cell, all in step, with the other atoms held, as a root mean square over sites and directions: Mn 190, Ti 344 and O 448. The root mean square of all the frequencies at Γ, with the three acoustic ones as zero, is 389 cm⁻¹."]}, "run_times": {"this_calculation": ["Our DFT code, HSE06 DFPT Γ-point phonons with their ground state (10 atoms, 50 k-points, spin-polarised): 16 min on 16 vCPUs (AMD EPYC)."]}}